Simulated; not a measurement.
{"formula": "Ca6Ag5In", "space_group": "Cmmm", "property": "orbital make-up of the electronic states", "method": {"name": "r²SCAN, with Löwdin's projections of the states", "program": "our DFT code", "known_error": "In our tests on 61 crystals, our DFT code and VASP agreed within 0.05 eV on a centre and 1 point on a share nine times in ten, but another choice of orbitals often changes a share by 10 to 60% of itself, and typically moves a centre by 0.1 eV, or by 0.3 for an early metal's d and 0.7 for a metal's p."}, "notes": ["Our DFT code projects the states on free atoms' orbitals, made orthogonal by Löwdin's method, and our own script averages over energy, so counts and shares are approximate.", "A shell's centre is the mean energy of the middle 80% of its filled states, over all its element's atoms, and its marks are the means around their 10% and 90% points. Its count includes its share of the bonds, so a formally empty shell has one too.", "Energies are from the Fermi level, and states are counted down to −12 eV, or −17 for In 5s and In 5p. A shell may have gaps between its marks, so its centre is a mean and needn't be a level. Weight in a distant band can pull a mark far out, and the centre too.", "Densities of states are of both spins, and are converged to about 5%, except beside narrow peaks and in dips. Those at the Fermi level are averaged over about 0.1 eV, so beside a steep edge they take in its tail.", "The rest of the states lies in shells that aren't named, such as most elements' outer s, or in no orbital, as between the atoms. Most metals' empty p shells aren't projected on, so their neighbours' counts and shares take in part of that weight.", "The empty d shell of Ca is projected on for the shares, and not for the counts.", "The d shell of Ca is wide enough to take in part of the neighbours' states, so its weight at the Fermi level can be too high.", "These states are calculated without spin–orbit coupling, which would split In 5p."], "values": {"filled_shells": {"Ag 4d": {"electrons_per_atom": 9.9, "centre_eV": -4.92, "lower_mark_eV": -5.2, "upper_mark_eV": -4.6}, "In 5s": {"electrons_per_atom": 1.7, "centre_eV": -5.3, "lower_mark_eV": -6.4, "upper_mark_eV": -2.5}, "In 5p": {"electrons_per_atom": 3.5, "centre_eV": -1.29, "lower_mark_eV": -3.7, "upper_mark_eV": -0.2}}, "states_at_the_fermi_level_per_eV_per_atom": 0.68, "mean_states_per_eV_per_atom_in_ranges_from_the_fermi_level": {"−1.5 to 0 eV": 0.42, "−0.3 to 0 eV": 0.65, "0 to 0.3 eV": 0.65, "0 to 1.5 eV": 0.55}, "shares_at_the_fermi_level_percent": {"Ca 3d": 47, "In 5p": 13, "Ag 4d": 2, "the rest": 38}, "states_at_the_fermi_level_per_eV_per_atom_of_its_element": {"Ca 3d": 0.63, "Ag 4d": 0.034, "In 5s": 0.021, "In 5p": 1.07}}, "structure": {"cell": {"a": 5.259, "b": 15.754, "c": 7.428}, "sites": [["Ca", "4k", 0, 0, 0.2454], ["Ca", "8n", 0, 0.331, 0.2514], ["Ag", "2b", 0.5, 0, 0], ["Ag", "4i", 0, 0.167, 0], ["Ag", "4j", 0, 0.1599, 0.5], ["In", "2c", 0.5, 0, 0.5]], "relaxed_in": "r²SCAN", "starting_structure": "a calculated one from the Alexandria database"}, "ground_state": {"method": "r²SCAN", "program": "our DFT code", "energy_above_hull_meV_per_atom": 31, "magnetic_order": "none"}, "notes_on_the_results": {"notes": ["Within 1.5 eV of the Fermi level the density of states, per eV and atom and averaged over about 0.1 eV, is highest (0.68) at the Fermi level. Within 1.5 eV of the Fermi level it is lowest (0.25) at the lower end of that range."]}, "run_times": {"this_property": ["Our DFT code, r²SCAN single point with density of states, 2 runs (12 atoms, 245 k-points, 1,521-point k-mesh for the density of states): 51 to 57 s each on 16 vCPUs (AMD EPYC).", "Of these, the runs added for the analysis of the shells (methods run: r²SCAN) used 15 vCPU-minutes.", "Of these, the runs added for the analysis of the Fermi level (methods run: r²SCAN) used 14 vCPU-minutes.", "A calculation may also rest on runs that weren't added for it."]}}